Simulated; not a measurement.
{"formula": "Na2PtC2", "space_group": "P-3m1", "property": "refractive index and optical absorption", "method": {"name": "r²SCAN with spin–orbit coupling, by independent particles, with the shift that would give HSE06's gap without the coupling, and without excitons, local fields or phonons", "program": "dft", "known_error": "In our tests it missed 15 measured gaps of compounds of Tl, Pb or Bi by 0.4 eV on average, mostly too low, and eight refractive indices were 4% too high."}, "notes": ["Each transition is smeared by 0.1 eV, which limits how well an onset is placed.", "The onsets share the error of HSE06's gap. In our tests on nine compounds of Pd, Pt or Ir without moments, none an oxide, fluoride or chloride, HSE06 missed the measured gap by 0.3 eV on average, either way.", "The remaining notes are on the crystal's structure and ground state.", "The ground state's two gaps alone don't show whether spin–orbit coupling has inverted the bands.", "In an intermetallic compound, boride, carbide or silicide of a transition metal, the gap in r²SCAN can be too wide as well as too narrow.", "With spin–orbit coupling a gap in r²SCAN is usually too narrow, unless the bands are inverted, so it needn't be nearer the real one than the gap without."], "caution": "Some of these results are doubtful; see the notes after them.", "values": {"refractive_index_at_long_wavelengths": 2.95, "electronic_permittivity": 9.76, "refractive_index_at_589_nm": 2.66, "refractive_index_at_589_nm_by_polarisation": {"across c": 2.38, "along c": 3.21}, "birefringence_at_long_wavelengths": 2.175, "birefringence_at_589_nm": 0.831, "abbe_number": null, "onset_of_direct_absorption_at_1_per_μm_eV": 0.78, "onset_above_band_gap_eV": 0.15, "onset_of_direct_absorption_at_10_per_μm_eV": 1.34, "direct_absorption_at_589_nm_per_μm": 22, "efficiency_of_an_ideal_solar_cell_0.5_μm_thick_by_direct_absorption_percent": 18.3}, "structure": {"cell": {"a": 4.484, "c": 5.189}, "sites": [["Na", "2d", "1/3", "2/3", 0.272], ["Pt", "1a", 0, 0, 0], ["C", "2c", 0, 0, 0.3781]], "relaxed_in": "r²SCAN", "starting_structure": "a calculated one from the Materials Project"}, "ground_state": {"method": "r²SCAN", "program": "dft", "energy_above_hull_meV_per_atom": 0, "magnetic_order": "none"}, "notes_on_the_results": {"notes": ["Every transition is moved up by 0.49 eV, which without the coupling would make the least direct gap 1.00 eV, as in HSE06. The coupling narrows r²SCAN's least direct gap by 0.21 eV, to 0.30 eV, which the shift makes 0.78 eV. It narrows r²SCAN's band gap by 0.28 eV, and the same change turns the 0.91 eV in HSE06 into 0.64 eV.", "Some polarisation reaches 1 per μm at 0.78 eV, and at 1.18 eV all of them do, a spread of 0.40 eV. By axis, it is first reached at 1.18 eV across c and 0.78 eV along c.", "Up to 8 eV, the mean ε₂, smoothed, has peaks of 7.7 at 1.5 eV, 9.5 at 3.3 eV and 2.4 at 7.1 eV.", "Light of 589 nm lies above the direct gap, so the index there is the real part of a complex one, which we haven't tested and which can change fast with the wavelength. The mean index doesn't rise from 656 nm to 486, where it is 2.87 and 2.78, so it has no Abbe number.", "The mean indices, the absorption, its onsets and the efficiency are from n and k averaged over the three principal polarisations, whose permittivities are the eigenvalues of the complex tensor. The electronic permittivity is the mean of those eigenvalues in the static limit, and so needn't be the mean index squared. At 589 nm the three polarisations have indices of 2.38, 2.38 and 3.21, and coefficients 4πk/λ of 6.8, 6.8 and 51 per μm. Where the polarisations differ much, a real film or powder can be far from their mean, depending on its grains' size and orientation.", "Sunlight (AM1.5G) offers 61.1 mA/cm² above the band gap of 0.64 eV, of which a film 500 nm thick on a mirror, with no reflection at its front, absorbs 54.5 by direct transitions. With only the radiative loss of a perfect absorber with that gap, a film's efficiency would be 18.3%. That is as uncertain as the absorption near the edge.", "Without the coupling, by the same functional and shift, absorption would reach 1 per μm at 1.19 eV, which is 0.28 eV above its band gap of 0.91 eV; the spread between polarisations would be 0.82 eV; at 589 nm the absorption would be 19 per μm and the index 2.74; a film's efficiency would be 23.7%.", "The shift exceeds the unshifted direct gap with the coupling, so the strength of the absorption near the edge is uncertain."]}, "run_times": {"this_property": ["r²SCAN single point, 2 runs (5 atoms): 6 s (5×5×5 k-mesh) and 6 s (525 k-points) on 4 vCPUs (AMD EPYC).", "HSE06 single point with band energies (5 atoms, 180 k-points, bands at 3 k-points): 13 s on 16 vCPUs (AMD EPYC).", "r²SCAN+SOC single point with band energies (5 atoms, 180 k-points, with a search for the band edges over many further k-points): 7 s on 16 vCPUs (AMD EPYC).", "r²SCAN+SOC ground state and band symmetries (5 atoms, 6×6×6 k-mesh): 9 s on 16 vCPUs (AMD EPYC).", "r²SCAN+SOC single point with independent-particle optics (5 atoms, 486 k-points, 31,104-point k-mesh for the optics, 48 empty bands): 25 min on 16 vCPUs (AMD EPYC).", "r²SCAN single point with independent-particle optics (5 atoms, 486 k-points, 31,104-point k-mesh for the optics, 24 empty bands): 79 s on 16 vCPUs (AMD EPYC).", "r²SCAN single point with independent-particle optics (5 atoms, 448 k-points, 24 empty bands): 4.3 min on 4 vCPUs (AMD EPYC).", "Together these used 7.5 vCPU-hours."]}}